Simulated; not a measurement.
{"formula": "ThRh3", "space_group": "Pm-3m", "property": "relaxed structure and ground state", "method": {"name": "r²SCAN0", "program": "dft", "in_general": "The crystal is relaxed with density functional theory in a plane-wave PAW code, using r²SCAN0, a hybrid of r²SCAN with a quarter of exact exchange, with spin. DFT starts from a learned potential's guess (PET-MAD or PET-OMat) where that lies near the starting structure, and from the starting structure too where the guess goes far. A few collinear magnetic orders are tried wherever a moment survives, and the relaxation keeps the starting symmetry unless such an order lowers it. All this is at 0 K, for perfectly ordered crystals, without zero-point energy, spin–orbit coupling, a Hubbard U or long-range dispersion forces. Here r²SCAN relaxes each crystal first and searches its magnetic orders. r²SCAN0 then relaxes it again on a coarser k-mesh, and its energy is corrected to the usual mesh by the change that r²SCAN shows between the two. In HSE06, where we tested it, that leaves an error of about 2 meV per atom in an insulator, and up to 20 in a metal. Where both functionals give a crystal no moments and a gap of over 0.15 eV, and r²SCAN shows that the coarser mesh displaces its structure, that is corrected in the same way."}, "notes": ["Thorium has no stable isotope, so this crystal is radioactive.", "r²SCAN0 began from r²SCAN's result, and ran on a coarser k-mesh. Its energy is corrected to the usual mesh by the change that r²SCAN shows between the two, which in a metal leaves it uncertain by 5 to 20 meV per atom."], "values": {"volume_Å3_per_atom": 16.94, "density_g_per_cm3": 13.25, "formation_energy_eV_per_atom": -0.97, "band_gap_eV": 0.0, "magnetic_order": "none"}, "structure": {"cell": {"a": 4.077}, "sites": [["Th", "1a", 0, 0, 0], ["Rh", "3c", 0, 0.5, 0.5]], "relaxed_in": "r²SCAN0", "starting_structure": "a measured one from the Crystallography Open Database", "before_relaxation": {"space_group": "Pm-3m", "cell": {"a": 4.146}, "sites": [["Th", "1a", 0, 0, 0], ["Rh", "3c", 0, 0.5, 0.5]]}}, "measured": ["Measured at an unlisted temperature: a = 4.146 Å (Murabayashi and Kleykamp, Journal of the Less-Common Metals 39, 235, 1975; COD 1522560). The relaxed volume is 4.9% smaller."], "notes_on_the_results": {"notes": ["Relaxed ThRh₃: space group Pm-3m, 4 atoms in the primitive cell, 16.94 Å³ per atom, 13.25 g/cm³", "Neighbours: Th has 12 Rh at 2.88 Å [cuboctahedron]. Rh has 4 Th at 2.88 Å and 8 Rh at 2.88 Å [cuboctahedron].", "Formation energy: −0.970 eV per atom, from fcc Th (space group Fm-3m) and fcc Rh (space group Fm-3m).", "Magnetism: no moments. No lower state with moments came from a search in r²SCAN, or from a start with high spins in r²SCAN0.", "r²SCAN had relaxed the crystal to 17.26 Å³ per atom.", "Band gap (r²SCAN0): none, so it is a metal."]}, "run_times": {"this_calculation": ["r²SCAN single point, 12 runs: from 4 s (4 atoms, 432 k-points, light settings) to 34 s (8 atoms, 216 k-points, spin-polarised, light settings) on 4 vCPUs, summing to 1.9 min.", "r²SCAN relaxation, 3 runs (4 atoms): from 12 s (9×9×9 k-mesh, spin-polarised, 5 steps) to 14 s (3,456 k-points, 3 steps) on 4 vCPUs (AMD EPYC), summing to 38 s.", "r²SCAN0 single point, 3 runs (4 atoms, 500 k-points): from 57 s to 3.9 min (spin-polarised) on 16 vCPUs (Intel Xeon), summing to 7.4 min.", "r²SCAN0 relaxation (4 atoms, 500 k-points, 5 steps): 5.2 min on 16 vCPUs (Intel Xeon).", "Together these used 3.5 vCPU-hours."]}}